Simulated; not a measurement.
{"formula": "CsAu", "space_group": "Pm-3m", "property": "relaxed structure and formation energy", "method": {"name": "r²SCAN", "program": "our DFT code", "known_error": "On alloys and other crystals with few anions or none in our tests, it missed measured formation enthalpies by 0.05 eV per atom and volumes by 1.5% on average. Its competing phases and elements may have used one too. Put on one zero, their energies agreed within 0.13 meV per atom in nine of ten, but about one magnetic run in fifty ended in another state."}, "notes": ["A learned potential took the relaxation's first steps, and DFT finished it. No distortion of lower symmetry was looked for, except any that an order of spins or orbitals brings, so the crystal may be unstable against one.", "The values with spin–orbit coupling rest on a further run, with no atom moved. All the others leave it out. In our tests on six compounds, our DFT code and VASP differed by 0.01 eV per atom on average in the coupling's effect on the formation energy.", "The hull is built from a list of measured and predicted phases of these elements, in the same method. Most of those were relaxed by a learned potential and then loosely by DFT, which in a few left the potential's cell as it was.", "In our tests the cohesive energies of 22 transition metals missed by 0.4 eV per atom on average, and a compound carries its elements' errors in proportion.", "The formation energy is relative to bcc Cs and fcc Au.", "A real form can lie above another if it is made at high pressure or temperature. DFT can also misrank two forms, as r²SCAN puts rutile above anatase, and hcp Co above bcc.", "In an intermetallic compound, boride, carbide or silicide of a transition metal, the gap in r²SCAN can be too wide as well as too narrow."], "values": {"formation_energy_eV_per_atom": -0.36, "energy_above_hull_meV_per_atom": 6, "cohesive_energy_eV_per_atom": 2.41, "band_gap_eV": 1.32, "gap_is_direct": false, "least_direct_gap_eV": 1.88, "density_g_per_cm3": 7.02, "volume_Å3_per_atom": 39.04, "magnetic_order": "none", "formation_energy_with_spin_orbit_eV_per_atom": -0.299, "band_gap_with_spin_orbit_eV": 1.28, "least_direct_gap_with_spin_orbit_eV": 1.48, "dimensions_of_bonding": 3, "is_polar": false, "nearest_neighbours_Å": {"Cs–Au": 3.7}, "neighbours": {"Cs": "8 Au at 3.70 Å and 6 Cs at 4.27 Å", "Au": "8 Cs at 3.70 Å [cube]"}, "lowest_mixture_of_other_formulas": [{"formula": "Cs5Au6", "space_group": "Cmmm", "share_of_atoms": 0.55, "formation_energy_eV_per_atom": -0.338, "structure_is_from": "Alexandria"}, {"formula": "Cs5Au4", "space_group": "Pnma", "share_of_atoms": 0.45, "formation_energy_eV_per_atom": -0.335, "structure_is_by_analogy": true}], "energy_above_that_mixture_meV_per_atom": -23}, "measured": ["Measured at 293 K: a = 4.258 Å (Zachwieja, Zeitschrift für anorganische und allgemeine Chemie 619, 1095, 1993; COD 1517937). The relaxed volume is 1.1% larger.", "The measured optical gap is about 2.6 eV, at the lowest exciton peak, with some absorption below it, at an unstated temperature, by optical absorption, taken here to be of the form with space group Pm-3m (Spicer et al., Physical Review, 1959).", "The measured melting point is 863 K (quoted by Erdinc et al., Central European Journal of Physics, 2011).", "Measured: band gap 2.5 eV.", "Measured: density 7.065 g/cm³ (CsCl type).", "Measured: optical gap 2.5 eV (strong excitonic absorption threshold, weaker absorption at lower energies, optical absorption).", "Measured: volume 38.71 Å³/atom (diffraction)."], "structure": {"cell": {"a": 4.274}, "sites": [["Cs", "1a", 0, 0, 0], ["Au", "1b", 0.5, 0.5, 0.5]], "relaxed_in": "r²SCAN", "before_relaxation": {"source": "a measured one from the Crystallography Open Database", "space_group": "Pm-3m", "cell": {"a": 4.258}, "sites": [["Cs", "1a", 0, 0, 0], ["Au", "1b", 0.5, 0.5, 0.5]]}}, "notes_on_the_results": {"notes": ["The crystal lies 6 meV per atom above another structure of this formula, one from Alexandria in space group Cmcm. That structure has a formation energy of −0.366 eV per atom and 39.9 Å³ per atom, and is listed with 4 atoms in its primitive cell. On its own mesh of k-points, that structure's gap is 0.5 eV in r²SCAN (a full calculation, which looks between those k-points, may find it up to 1 eV narrower, or closed).", "The relaxed crystal is itself among the listed phases, one from the Materials Project, and the Materials Project or the COD lists a sample in its space group.", "No moments survive from a start with parallel spins.", "The band gap is indirect, from R to X. The least direct gap lies at R."]}, "run_times": {"relaxation_and_ground_state": ["Our DFT code, r²SCAN single point, 2 runs (2 atoms): 5 s (108 k-points, spin-polarised) and 5 s (5×5×5 k-mesh) on 4 vCPUs (AMD EPYC).", "Our DFT code, r²SCAN relaxation, 2 runs (2 atoms): 5 s (108 k-points, 5 steps) and 6 s (500 k-points, 4 steps) on 4 vCPUs.", "Our DFT code, r²SCAN single point with band energies, 2 runs (2 atoms, 108 k-points): 5 s (bands at 50 k-points) and 5 s (bands at 5 k-points) on 4 vCPUs (AMD EPYC).", "Our DFT code, r²SCAN+SOC single point with band energies (2 atoms, 5×5×5 k-mesh, bands at 9 k-points): 5 s on 4 vCPUs (AMD EPYC).", "Together these used 2.4 vCPU-minutes."]}}